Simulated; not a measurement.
{"formula": "Rb2ZnTe2", "space_group": "Ibam", "property": "spin–orbit splittings at the band edges", "method": {"name": "r²SCAN with spin–orbit coupling", "program": "our DFT code", "known_error": "In our tests on 11 semiconductors with no atom heavier than tellurium, r²SCAN's split-off energies were typically 5% under the measured ones (in Carrier and Wei, arXiv:cond-mat/0403409), while its gaps are usually too narrow, and its spin splittings have had only one test against measurement (Sakano et al., arXiv:1205.3005)."}, "notes": ["The bands, and so the gap, were made self-consistent with spin–orbit coupling, with no atom moved.", "The crystal has an inversion, which with time reversal keeps every level twofold, so no band's spins are split.", "Coordinates of k are in the reciprocal axes of the conventional cell.", "The remaining notes are on the crystal's structure and ground state.", "The gap in r²SCAN+rVV10 is typically 20 to 30% too narrow, by our tests.", "With spin–orbit coupling a gap in r²SCAN+rVV10 is usually too narrow, so it needn't be nearer the real one than the gap without."], "structure": {"cell": {"a": 7.474, "b": 14.497, "c": 7.005}, "sites": [["Rb", "8j", 0.1803, 0.3576, 0], ["Zn", "4a", 0, 0, 0.25], ["Te", "8j", 0.1871, 0.1034, 0]], "relaxed_in": "r²SCAN+rVV10", "starting_structure": "a calculated one, made by putting other elements into a structure from the Materials Project or the Crystallography Open Database and relaxing it with the learned potential PET-OMat"}, "values": {"r²SCAN_gap_without_the_coupling_eV": 2.58, "r²SCAN_gap_with_the_coupling_eV": 2.36, "valence_top_at": "near k = (0, 0, 0.08)", "conduction_bottom_at": "near k = (0.01, 0.99, 0.23)", "valence_spin_splitting_meV": 0, "valence_spin_splitting_coefficient_α_eV_Å": 0, "conduction_spin_splitting_meV": 0, "conduction_spin_splitting_coefficient_α_eV_Å": 0}, "ground_state": {"method": "r²SCAN+rVV10", "program": "our DFT code", "energy_above_hull_meV_per_atom": 0, "magnetic_order": "none"}, "repeats": [{"of": "a study of the band edges with spin–orbit coupling", "report": ["VASP calculated the crystal again in r²SCAN with spin–orbit coupling, self-consistently and with no atom moved. VASP's levels were taken at the k-points of our DFT code's edges. The bands without the coupling are our DFT code's.", "Band gap with the coupling: 2.36 eV, indirect, from a point near k = (0, 0, 0.08) to a point near k = (0.01, 0.99, 0.23). Here k is in the reciprocal axes of the conventional cell.", "Without the coupling, neither edge is a threefold level that lies clear of the other bands, so no split-off energy is given.", "The crystal has an inversion, which with time reversal keeps every level twofold, so no band's spins are split."]}], "notes_on_the_results": {"notes": ["Without the coupling, neither edge is a threefold level that lies clear of the other bands, so no split-off energy is given."]}, "run_times": {"this_property": ["Our DFT code, r²SCAN single point, 2 runs (10 atoms): 15 s (32 k-points) and 25 s (120 k-points) on 4 vCPUs (Intel Xeon).", "Our DFT code, r²SCAN single point with band energies, 2 runs (10 atoms, 32 k-points): 24 s (bands at 19 k-points) and 28 s (bands at 32 k-points) on 4 vCPUs (Intel Xeon).", "Our DFT code, r²SCAN+SOC single point with band energies (10 atoms, 32 k-points, with a search for the band edges over many further k-points): 21 s on 16 vCPUs (Intel Xeon).", "Together these used 12 vCPU-minutes."]}}